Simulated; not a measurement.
{"formula": "Ca4FeSn8", "space_group": "Pmm2", "property": "Bader charges", "method": {"name": "r²SCAN, with Bader's analysis of the density", "program": "our DFT code", "known_error": "In our tests on over 100 crystals, our DFT code's and VASP's mean charges of an element differed by 0.01 e in the median, and by about 0.3 e at most, in perchlorates, where our DFT code's match a calculation with all the electrons."}, "notes": ["Sites are numbered by element in the order of the structure's list, and are given only where an element's atoms differ by 0.05 e or more.", "A Bader charge is not an oxidation state: in a salt it's usually smaller, and in an alloy it also counts how the atoms share the space.", "Our own script averages the atoms' charges, and gives any maximum of the density on a bond between two like atoms of a non-metal or metalloid to those atoms.", "Electrons between the atoms, as in an electride, count as an atom's unless the density has a maximum there.", "The values leave out spin–orbit coupling.", "The remaining notes are on the crystal's structure and ground state.", "r²SCAN puts the magnetic metals Cr, Fe and Co too low in energy beside many of their compounds, so one that has been made can seem unstable, most of all where that element is among its competing phases.", "r²SCAN can give a metal moments that are too large, or that the real one lacks, and can choose the wrong order."], "structure": {"cell": {"a": 4.516, "b": 4.67, "c": 16.394}, "sites": [["Ca", "1a", 0, 0, 0], ["Ca", "1b", 0, 0.5, 0.4881], ["Ca", "1c", 0.5, 0, 0.1851], ["Ca", "1d", 0.5, 0.5, 0.6933], ["Fe", "1a", 0, 0, 0.7904], ["Sn", "1a", 0, 0, 0.3402], ["Sn", "1a", 0, 0, 0.6345], ["Sn", "1b", 0, 0.5, 0.1568], ["Sn", "1b", 0, 0.5, 0.8603], ["Sn", "1c", 0.5, 0, 0.5173], ["Sn", "1c", 0.5, 0, 0.8578], ["Sn", "1d", 0.5, 0.5, 0.0306], ["Sn", "1d", 0.5, 0.5, 0.3305]], "relaxed_in": "r²SCAN", "starting_structure": "a calculated one from the Alexandria database"}, "values": {"mean_charges_e": {"Ca": 1.35, "Fe": -0.19, "Sn": -0.65}, "charges_of_unlike_sites_e": {"Ca1": 1.32, "Ca2": 1.34, "Ca3": 1.33, "Ca4": 1.41, "Sn1": -0.45, "Sn2": -1.04, "Sn3": -0.88, "Sn4": -0.4, "Sn5": -0.74, "Sn6": -0.4, "Sn7": -0.85, "Sn8": -0.43}, "mean_basin_volumes_Å3": {"Ca": 15.0, "Fe": 17.3, "Sn": 33.6}}, "ground_state": {"method": "r²SCAN", "program": "our DFT code", "energy_above_hull_meV_per_atom": 134, "magnetic_order": "antiferromagnetic"}, "run_times": {"this_property": ["Our DFT code, r²SCAN single point with Bader charges (26 atoms, 128 k-points, spin-polarised): 2.9 min on 16 vCPUs (Intel Xeon)."]}}